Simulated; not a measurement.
{"formula": "Ba3LuRu2O9", "space_group": "P6_3/mmc", "property": "band gap", "method": {"name": "HSE06, without phonons or spin–orbit coupling", "program": "dft", "known_error": "In our one test on a magnet of a 4d or 5d metal HSE06's gap was about 2 eV wider than the measured one, and in 44 magnetic insulators of 3d metals it missed by 0.7 eV on average."}, "notes": ["The remaining notes are on the crystal's structure and ground state.", "r²SCAN can choose the wrong magnetic order, or give one to a crystal that really has none."], "caution": "The crystal's structure or ground state is in some doubt; see the notes after the results.", "structure": {"cell": {"a": 5.881, "c": 14.334}, "sites": [["Ba", "2b", 0, 0, 0.25], ["Ba", "4f", "1/3", "2/3", 0.0959], ["Lu", "2a", 0, 0, 0], ["Ru", "4f", "1/3", "2/3", 0.6608], ["O", "6h", 0.5111, 0.0222, 0.25], ["O", "12k", 0.1742, 0.3484, 0.587]], "relaxed_in": "r²SCAN", "starting_structure": "a calculated one from the Materials Project"}, "values": {"band_gap_eV": 1.56, "gap_type": "indirect", "valence_top_at": "K", "conduction_bottom_at": "A", "least_direct_gap_eV": 1.66, "least_direct_gap_at": "M"}, "ground_state": {"method": "r²SCAN", "program": "dft", "energy_above_hull_meV_per_atom": 0, "band_gap_eV": 0.65, "magnetic_order": "antiferromagnetic"}, "notes_on_the_results": {"notes": ["The remaining notes are on the crystal's structure and ground state.", "The ground state leaves out spin–orbit coupling, which is strong on Ru, and can change or remove the moments, and with them the order and any gap."]}, "run_times": {"this_property": ["HSE06 single point with band energies (30 atoms, 32 k-points, bands at 2 k-points, spin-polarised): 2.1 min on 32 vCPUs (AMD EPYC)."]}}